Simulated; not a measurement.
{"formula": "YCr3O9", "space_group": "P1", "property": "relaxed structure and formation energy", "method": {"name": "r²SCAN+U (U = 1 eV on Cr)", "program": "dft", "known_error": "On oxides and halides with a U in our tests, it missed measured formation enthalpies by 0.03 eV per atom and volumes by 1% on average. Its competing phases and elements may have used any of our builds. Put on one zero, their energies agreed within 0.13 meV per atom in nine of ten, but about one magnetic run in fifty ended in another state."}, "notes": ["The hull is built from a list of measured and predicted phases of these elements, in the same method. Most of those were relaxed by a learned potential and then loosely by DFT, which in a few left the potential's cell as it was.", "The energies of the metals with a U, and of O₂, F₂ and Cl₂, each have a shift that is fitted to measured formation enthalpies.", "A label such as Y1 counts that element's sites, in the structure's order.", "The formation energy is relative to hcp Y (ferromagnetic in r²SCAN, unlike the real metal; the moments lower that metal by about 40 meV per Y atom), Cr's fitted energy and O₂'s fitted energy.", "In our tests on oxides, the gap in r²SCAN with a U missed measured ones by 0.5 eV on average, and was about as often too wide as too narrow.", "r²SCAN+U can choose the wrong magnetic order, or give one to a crystal that really has none."], "structure": {"cell": {"a": 5.502, "b": 7.977, "c": 15.593, "alpha": 90.09, "beta": 90.06, "gamma": 89.85}, "sites": [["Y", "1a", 0, 0, 0], ["Y", "1a", 0.0682, 0.5141, 0.7037], ["Y", "1a", 0.5006, 0.5178, 0.2033], ["Y", "1a", 0.5687, 0.0171, 0.4993], ["Cr", "1a", 0.0203, 0.8271, 0.2276], ["Cr", "1a", 0.0336, 0.7595, 0.8508], ["Cr", "1a", 0.0352, 0.2589, 0.8522], ["Cr", "1a", 0.048, 0.3295, 0.4758], ["Cr", "1a", 0.0396, 0.2947, 0.1997], ["Cr", "1a", 0.5322, 0.2946, 0.7033], ["Cr", "1a", 0.5223, 0.6905, 0.9773], ["Cr", "1a", 0.5304, 0.7568, 0.3538], ["Cr", "1a", 0.5397, 0.2572, 0.3495], ["Cr", "1a", 0.5445, 0.8296, 0.7249], ["Cr", "1a", 0.538, 0.2251, 1.0013], ["Cr", "1a", 1.0311, 0.7974, 0.5028], ["O", "1a", 0.0327, 0.1745, 0.116], ["O", "1a", 0.045, 0.6797, 0.5867], ["O", "1a", 0.0401, 0.3461, 0.5795], ["O", "1a", 0.0624, 0.5064, 0.4331], ["O", "1a", 0.0544, 0.5082, 0.8454], ["O", "1a", 0.0776, 0.4837, 0.1628], ["O", "1a", 0.2827, 0.7411, 0.7602], ["O", "1a", 0.2735, 0.2659, 0.7572], ["O", "1a", 0.2938, 0.8005, 0.4495], ["O", "1a", 0.2688, 0.7963, 0.9461], ["O", "1a", 0.2744, 0.2196, 0.9478], ["O", "1a", 0.3024, 0.2237, 0.4443], ["O", "1a", 0.2835, 0.7385, 0.263], ["O", "1a", 0.2937, 0.2678, 0.256], ["O", "1a", 0.4925, 0.4843, 0.6673], ["O", "1a", 0.5067, 0.5122, 0.9356], ["O", "1a", 0.5165, 0.505, 0.3454], ["O", "1a", 0.53, 0.6792, 0.081], ["O", "1a", 0.5288, 0.3436, 0.0856], ["O", "1a", 0.5355, 0.8466, 0.6213], ["O", "1a", 0.5468, 0.1804, 0.6179], ["O", "1a", 0.5538, 0.0052, 0.3575], ["O", "1a", 0.5613, 0.0065, 0.7681], ["O", "1a", 0.5769, 0.0361, 0.0385], ["O", "1a", 0.775, 0.7678, 0.4478], ["O", "1a", 0.7861, 0.2399, 0.4403], ["O", "1a", 0.7979, 0.7225, 0.7557], ["O", "1a", 0.7674, 0.7216, 0.2596], ["O", "1a", 0.7958, 0.2985, 0.7566], ["O", "1a", 0.7757, 0.2987, 0.2526], ["O", "1a", 0.7838, 0.7784, 0.9415], ["O", "1a", 0.7946, 0.2508, 0.9461], ["O", "1a", 0.991, 0.9868, 0.5393], ["O", "1a", 1.0147, 0.0107, 0.8579], ["O", "1a", 1.0057, 0.0052, 0.2693], ["O", "1a", 1.0257, 0.8393, 0.124]], "relaxed_in": "r²SCAN+U (U = 1 eV on Cr)", "before_relaxation": {"source": "a calculated one from the Materials Project", "space_group": "P1", "cell": {"a": 5.574, "b": 8.05, "c": 16.057, "alpha": 90.17, "beta": 90.07, "gamma": 90.25}, "sites": [["Y", "1a", 0, 0, 0], ["Y", "1a", 0.0365, 0.5157, 0.6998], ["Y", "1a", 0.4972, 0.5229, 0.1997], ["Y", "1a", 0.5384, 0.0197, 0.499], ["Cr", "1a", 0.0043, 0.8309, 0.2235], ["Cr", "1a", 0.0161, 0.7602, 0.8485], ["Cr", "1a", 0.0204, 0.259, 0.8505], ["Cr", "1a", 0.0314, 0.3309, 0.4774], ["Cr", "1a", 0.0358, 0.2939, 0.2002], ["Cr", "1a", 0.5049, 0.2867, 0.7048], ["Cr", "1a", 0.506, 0.6948, 0.9774], ["Cr", "1a", 0.5096, 0.7615, 0.3508], ["Cr", "1a", 0.5248, 0.2621, 0.3486], ["Cr", "1a", 0.525, 0.8247, 0.719], ["Cr", "1a", 0.5364, 0.2327, 0.998], ["Cr", "1a", 0.9986, 0.794, 0.4979], ["O", "1a", 0.0163, 0.1806, 0.1147], ["O", "1a", 0.0311, 0.6859, 0.5839], ["O", "1a", 0.0325, 0.3415, 0.58], ["O", "1a", 0.0642, 0.5132, 0.4395], ["O", "1a", 0.0699, 0.5073, 0.8358], ["O", "1a", 0.0873, 0.4856, 0.1668], ["O", "1a", 0.2451, 0.7612, 0.7512], ["O", "1a", 0.2468, 0.2356, 0.7535], ["O", "1a", 0.2573, 0.8136, 0.442], ["O", "1a", 0.2701, 0.8099, 0.938], ["O", "1a", 0.272, 0.2111, 0.9445], ["O", "1a", 0.274, 0.2189, 0.4403], ["O", "1a", 0.2827, 0.7611, 0.2536], ["O", "1a", 0.2938, 0.2527, 0.2509], ["O", "1a", 0.4484, 0.4808, 0.6764], ["O", "1a", 0.4653, 0.5116, 0.9408], ["O", "1a", 0.4687, 0.51, 0.3366], ["O", "1a", 0.494, 0.6908, 0.0798], ["O", "1a", 0.5192, 0.343, 0.0846], ["O", "1a", 0.525, 0.8356, 0.6164], ["O", "1a", 0.5338, 0.1867, 0.6158], ["O", "1a", 0.5648, 0.0097, 0.3623], ["O", "1a", 0.5711, 0.0061, 0.7563], ["O", "1a", 0.5907, 0.0405, 0.0298], ["O", "1a", 0.7361, 0.7488, 0.4499], ["O", "1a", 0.7556, 0.2593, 0.4449], ["O", "1a", 0.7631, 0.7087, 0.7573], ["O", "1a", 0.7646, 0.7171, 0.262], ["O", "1a", 0.7697, 0.3048, 0.7579], ["O", "1a", 0.7742, 0.3136, 0.2547], ["O", "1a", 0.787, 0.759, 0.9468], ["O", "1a", 0.7926, 0.2784, 0.947], ["O", "1a", 0.9482, 0.9867, 0.5301], ["O", "1a", 0.965, 0.011, 0.8637], ["O", "1a", 0.9715, 0.0137, 0.2608], ["O", "1a", 0.9922, 0.8361, 0.1212]]}}, "values": {"formation_energy_eV_per_atom": -2.183, "energy_above_hull_meV_per_atom": 114, "band_gap_eV": 0.8, "gap_is_direct": false, "least_direct_gap_eV": 0.82, "density_g_per_cm3": 3.77, "volume_Å3_per_atom": 13.16, "magnetic_order": "ferrimagnetic", "kind_of_order_is_decided_in_this_method": true, "net_moment_μB_per_formula_unit": 0.0, "dimensions_of_bonding": 3, "is_polar": true, "nearest_neighbours_Å": {"Cr–O": 1.56, "Y–O": 2.21}, "neighbours": {"Y1, Y2, Y3 and Y4": "8 O at 2.21 to 2.46 Å [1 more O at 3.23 to 3.25 Å]", "Cr1, Cr4, Cr5, Cr6, Cr7, Cr10, Cr11 and Cr12": "4 O at 1.56 to 1.71 Å [CrO₄ tetrahedron, angles 101 to 120°]", "Cr2, Cr3, Cr8 and Cr9": "6 O at 1.96 to 2.02 Å [CrO₆ octahedron, angles 81 to 101°]", "O1, O2, O3, O6, O15, O18, O19, O20, O21, O24, O33 and O36": "1 Cr at 1.61 to 1.63 Å and 1 Y at 2.26 to 2.43 Å", "O4, O16, O23 and O35": "1 Cr at 1.56 to 1.57 Å", "O5, O17, O22 and O34": "2 Cr at 1.98 to 2.02 Å and 1 Y at 2.21 to 2.22 Å", "O7, O8, O9, O11, O13, O14, O25, O26, O29, O30, O31 and O32": "2 Cr (1 at 1.66 to 1.70 and 1 at 1.96 to 2.02 Å) (142 to 164° apart) and 1 Y at 2.32 to 2.46 Å", "O10, O12, O27 and O28": "2 Cr (1 at 1.70 to 1.71 and 1 at 1.98 to 1.99 Å) (132 to 133° apart) and 1 Y at 2.35 to 2.37 Å"}, "shortest_distances_of_other_pairs_Å": {"Y–Cr": 3.02, "Cr–Cr": 3.37}, "lowest_mixture_of_other_formulas": [{"formula": "Y2Cr3O12", "space_group": "Pba2", "share_of_atoms": 0.654, "formation_energy_eV_per_atom": -2.413, "structure_is_by_analogy": true}, {"formula": "CrO2", "space_group": "P4_2/mnm", "share_of_atoms": 0.346, "formation_energy_eV_per_atom": -2.077, "structure_is_from": "the Materials Project"}], "energy_above_that_mixture_meV_per_atom": 114}, "notes_on_the_results": {"notes": ["DFT reaches this structure both by itself and after a learned potential has taken the relaxation's first steps. No distortion of lower symmetry was looked for, except any that an order of spins or orbitals brings, so the crystal may be unstable against one.", "Through its 8 O, each Y shares faces with 2 Cr, an edge with 1 Cr, and corners with 5 Cr. Through its 4 to 6 O, each Cr shares faces with 0 to 2 Y, an edge with 0 to 1 Y, and corners with 0 to 3 Y and 2 to 6 Cr (Cr–O–Cr 132 to 172°).", "Another structure of this formula, one from the Materials Project in space group P4/mmm, lies 166 meV per atom above the crystal.", "Its opposed Cr moments are equal, as in an antiferromagnet, and it counts as ferrimagnetic only because no symmetry relates their sites.", "Occupations of the d shells' natural orbitals, out of 1 for each spin, with U = 1 eV on Cr: Cr1, majority 0.45 × 2, 0.43 × 2, 0.42 and minority 0.45, 0.43 × 2, 0.42, 0.41; Cr2, majority 0.96 × 2, 0.95, 0.32, 0.28 and minority 0.24, 0.22, 0.11 × 2, 0.08; Cr3, majority 0.96, 0.95 × 2, 0.32, 0.25 and minority 0.25, 0.20, 0.13 × 2, 0.07; Cr4, majority 0.45 × 2, 0.43 × 2, 0.42 and minority 0.45, 0.43 × 2, 0.42, 0.41. Other sites are left out.", "The band gap is indirect, from the zone-boundary point k = (0, 0.5, 0) to the zone-boundary point k = (0, 0, 0.5). Both edges of the gap belong to the spin of the positive moments. The least direct gap within one spin lies at the zone-boundary point k = (0, 0.5, −0.5). Here k is in the reciprocal axes of the conventional cell."]}, "run_times": {"relaxation_and_ground_state": ["The learned potential PET-OMat, first guess at the structure, which DFT may not use (52 atoms): 21 s on 4 vCPUs (AMD EPYC).", "r²SCAN+U single point, 58 runs: from 29 s (52 atoms, 12 k-points, spin-polarised) to 12 min (104 atoms, 32 k-points, spin-polarised) on 16 vCPUs (Intel Xeon), summing to 2.6 h.", "r²SCAN+U search for the lowest filling of the orbitals, 2 runs (52 atoms, 6 k-points, spin-polarised, light settings): 7.2 to 12 min each on 16 vCPUs (Intel Xeon).", "r²SCAN+U relaxation, 5 runs (spin-polarised): from 88 s (52 atoms, 12 k-points, 7 steps) to 10 min (104 atoms, 18 k-points, 7 steps) on 16 vCPUs (Intel Xeon), summing to 29 min.", "r²SCAN+U single point with band energies, 2 runs (52 atoms, 64 k-points, spin-polarised): 3.6 min (bands at 22 k-points) and 5.8 min (bands at 104 k-points) on 16 vCPUs (Intel Xeon).", "Together these used 56 vCPU-hours."]}}